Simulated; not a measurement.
{"formula": "Ag5Bi2F12", "space_group": "C2/m", "property": "electric field gradients and quadrupole couplings", "method": {"name": "r²SCAN", "program": "dft", "known_error": "In our tests on 74 crystals, none a known magnet or with a U, 83 quadrupole couplings lay typically 10% from the measured ones, but small ones can be far off, and in four salts with nearly degenerate d orbitals Fe's Mössbauer splittings were mostly 1.6 to 3 times too large."}, "notes": ["The gradients are for atoms at rest. Vzz is the tensor's principal value of largest size. A coupling is the size of eQVzz/h, for the isotope's tabulated quadrupole moment Q (Stone, IAEA, INDC(NDS)-0833, 2021, and for Bi arXiv:2503.19488). A site's number counts its element's sites in the structure's order. The gradients are calculated with harder PAW data than usual, which can change the gradients at elements other than Bi by about a tenth.", "Spin–orbit coupling is left out, which can move the gradients at and beside Bi. In our tests it moved some heavy elements' by next to nothing, and Bi's in Bi₂Se₃ by over half.", "The gradients are those of the magnetic state, whose order, uneven filling of the orbitals or slight distortion can give a site a gradient or an asymmetry that the structure's symmetry forbids. Where it makes a site's atoms differ, the largest is given. An NQR line leaves out the hyperfine field of that order, which would split it.", "The remaining notes are on the crystal's structure and ground state.", "r²SCAN can choose the wrong magnetic order, or give one to a crystal that really has none."], "caution": "Some of these results are doubtful; see the notes after them.", "values": {"sites": {"Ag1": {"Vzz_1e21_V_per_m2": -4.99, "asymmetry": 0.22}, "Ag2": {"Vzz_1e21_V_per_m2": 6.0, "asymmetry": 0.24}, "Ag3": {"Vzz_1e21_V_per_m2": 4.28, "asymmetry": 0.98}, "Bi": {"Vzz_1e21_V_per_m2": 13.3, "asymmetry": 0.57, "Vzz_axis": "at 56° to its shortest bond (to F)", "isotope": "209Bi", "quadrupole_coupling_size_MHz": 135, "highest_NQR_line_MHz": 22.0}, "F1": {"Vzz_1e21_V_per_m2": -6.07, "asymmetry": 0.4}, "F2": {"Vzz_1e21_V_per_m2": -4.62, "asymmetry": 0.63}, "F3": {"Vzz_1e21_V_per_m2": 13.8, "asymmetry": 0.35}, "F4": {"Vzz_1e21_V_per_m2": -6.02, "asymmetry": 0.6}}}, "structure": {"cell": {"a": 7.981, "b": 7.58, "c": 9.079, "beta": 95.97}, "sites": [["Ag", "2a", 0, 0, 0], ["Ag", "4i", 0.3126, 0, 0.1668], ["Ag", "4i", 0.3135, 0, 0.8475], ["Bi", "4h", 0, 0.2416, 0.5], ["F", "4i", -0.0847, 0, 0.3635], ["F", "4i", 0.4566, 0, 0.6419], ["F", "8j", 0.1052, 0.2209, -0.1067], ["F", "8j", 0.2692, 0.3125, 0.6388]], "relaxed_in": "r²SCAN", "starting_structure": "a calculated one from the Alexandria database"}, "ground_state": {"method": "r²SCAN", "program": "dft", "energy_above_hull_meV_per_atom": 78, "magnetic_order": "ferromagnetic", "kind_of_order_is_decided_in_this_method": false}, "notes_on_the_results": {"notes": ["By Löwdin's projections, Bi's p orbital along the axis of Vzz holds 0.39 electrons, and the two across it 0.43 each on average. These counts move charge from anions to cations, so they compare only between sites with like neighbours, and to about 0.03 electron. In our tests an imbalance of under 0.2 electron followed the gradient poorly.", "Where the asymmetry is near 1, Vzz's sign and axis say little.", "The remaining notes are on the crystal's structure and ground state.", "The crystal's relaxation moved far from the starting structure.", "The magnetic order is undecided, since the lowest states are too close to rank with confidence.", "The gap depends on the order: in r²SCAN and on the same k-points, another state, with opposed spins and no net moment, has a gap that is 0.06 eV wider.", "Without a U, the gap in r²SCAN of a compound with moments on an open d shell can be several times too narrow."]}, "run_times": {"this_property": ["r²SCAN single point with electric field gradients (19 atoms, 144 k-points, spin-polarised, 800 eV cutoff): 69 s on 16 vCPUs (AMD EPYC).", "r²SCAN single point (19 atoms, 144 k-points, spin-polarised): 46 s on 16 vCPUs (AMD EPYC).", "Together these used 31 vCPU-minutes."]}}